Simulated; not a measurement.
{"formula": "YAc(BO3)2", "space_group": "C2/c", "property": "band gap", "method": {"name": "HSE06, without phonons or spin–orbit coupling, but for the values that name the coupling", "program": "dft"}, "notes": ["The change that spin–orbit coupling makes to the gap is from HSE06 made self-consistent with it.", "Coordinates of k are in the reciprocal axes of the conventional cell."], "structure": {"cell": {"a": 8.25, "b": 9.809, "c": 6.523, "beta": 108.97}, "sites": [["Y", "4e", 0, 0.0906, 0.25], ["Ac", "4e", 0, 0.6517, 0.25], ["B", "8f", 0.2461, 0.381, 0.2276], ["O", "8f", 0.0952, 0.114, 0.6147], ["O", "8f", 0.1634, 0.2591, 0.1715], ["O", "8f", 0.1894, 0.4967, 0.1073]], "relaxed_in": "r²SCAN", "starting_structure": "a calculated one from the Alexandria database"}, "values": {"band_gap_eV": 6.47, "gap_type": "indirect", "valence_top_at": "zone-boundary point k = (0, 1, 0)", "conduction_bottom_at": "Γ", "least_direct_gap_eV": 6.74, "least_direct_gap_at": "Γ", "band_gap_with_spin_orbit_eV": 6.47, "least_direct_gap_with_spin_orbit_eV": 6.74}, "ground_state": {"method": "r²SCAN", "program": "dft", "energy_above_hull_meV_per_atom": 27, "band_gap_eV": 5.41, "band_gap_with_spin_orbit_eV": 5.42, "magnetic_order": "none"}, "notes_on_the_results": {"on_the_method": {"known_error": "In our tests on 19 crystals other than halides to which it gave over 6 eV, HSE06 missed the measured gap, mostly an edge of absorption, by 0.65 eV on average, and was usually too narrow."}}, "run_times": {"this_property": ["HSE06 single point with band energies, 2 runs (20 atoms): 11 s (18 k-points, bands at 1 k-point) and 38 s (3×3×3 k-mesh, bands at 6 k-points) on 16 vCPUs (Intel Xeon).", "HSE06+SOC single point with band energies (20 atoms, 18 k-points, bands at 1 k-point): 7.8 min on 32 vCPUs (Intel Xeon).", "Together these used 4.4 vCPU-hours."]}}